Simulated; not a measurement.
{"formula": "Rb2MoO2S2", "space_group": "C2/c", "property": "electric field gradients and quadrupole couplings", "method": {"name": "r²SCAN+rVV10", "program": "dft", "known_error": "In our tests on 74 crystals, 83 quadrupole couplings of various elements lay typically 10% from the measured ones, and within 25% four times in five, though small ones can be far off."}, "notes": ["The gradients are for atoms at rest. Vzz is the tensor's principal value of largest size. A coupling is the size of eQVzz/h, for the isotope's tabulated quadrupole moment Q (Stone, IAEA, INDC(NDS)-0833, 2021).", "The remaining notes are on the crystal's structure and ground state.", "The gap in r²SCAN+rVV10 is typically 20 to 30% too narrow, by our tests."], "caution": "Some of these results are doubtful; see the notes after them.", "values": {"sites": {"Rb": {"Vzz_1e21_V_per_m2": 2.74, "asymmetry": 0.72, "Vzz_axis": "at 71° to its shortest bond (to O)", "isotope": "87Rb", "quadrupole_coupling_size_MHz": 8.86, "highest_NQR_line_MHz": 4.79}, "Mo": {"Vzz_1e21_V_per_m2": -3.7, "asymmetry": 0.99, "isotope": "95Mo", "quadrupole_coupling_size_MHz": 1.97, "highest_NQR_line_MHz": 0.521}, "O": {"Vzz_1e21_V_per_m2": -1.76, "asymmetry": 0.06, "isotope": "17O", "quadrupole_coupling_size_MHz": 1.09, "highest_NQR_line_MHz": 0.326}, "S": {"Vzz_1e21_V_per_m2": 3.38, "asymmetry": 0.69, "isotope": "33S", "quadrupole_coupling_size_MHz": 5.67, "highest_NQR_line_MHz": 3.05}}}, "structure": {"cell": {"a": 11.172, "b": 7.351, "c": 9.553, "beta": 118.86}, "sites": [["Rb", "8f", 0.2008, 0.0574, 0.3362], ["Mo", "4e", 0, 0.578, 0.25], ["O", "8f", 0.1474, 0.4446, 0.3231], ["S", "8f", 0.0139, 0.2442, 0.9453]], "relaxed_in": "r²SCAN+rVV10", "starting_structure": "a calculated one from the Materials Project"}, "ground_state": {"method": "r²SCAN+rVV10", "program": "dft", "energy_above_hull_meV_per_atom": 0, "magnetic_order": "none"}, "notes_on_the_results": {"notes": ["Where the asymmetry is near 1, Vzz's sign and axis say little."]}, "run_times": {"this_property": ["r²SCAN+rVV10 single point with electric field gradients (14 atoms, 128 k-points): 10 s on 16 vCPUs (AMD EPYC)."]}}